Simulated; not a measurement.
{"formula": "ScRhIrGa", "space_group": "F-43m", "property": "orbital make-up of the electronic states", "method": {"name": "r²SCAN, with Löwdin's projections of the states", "program": "our DFT code", "known_error": "In our tests on 61 crystals, our DFT code and VASP agreed within 0.05 eV on a centre and 1 point on a share nine times in ten, but another choice of orbitals often changes a share by 10 to 60% of itself, and typically moves a centre by 0.1 eV, or by 0.3 for an early metal's d and 0.7 for a metal's p."}, "notes": ["Our DFT code projects the states on free atoms' orbitals, made orthogonal by Löwdin's method, and our own script averages over energy, so counts and shares are approximate.", "A shell's centre is the mean energy of the middle 80% of its filled states, over all its element's atoms, and its marks are the means around their 10% and 90% points. Its count includes its share of the bonds, so a formally empty shell has one too.", "Energies are from the Fermi level, and states are counted down to −12 eV, or −17 for Sc 3d, Ga 4s and Ga 4p. A shell may have gaps between its marks, so its centre is a mean and needn't be a level. Weight in a distant band can pull a mark far out, and the centre too.", "Densities of states are of both spins, and are converged to about 5%, except beside narrow peaks and in dips. Those at the Fermi level are averaged over about 0.1 eV, so beside a steep edge they take in its tail.", "The rest of the states lies in shells that aren't named, such as most elements' outer s, or in no orbital, as between the atoms. Most metals' empty p shells aren't projected on, so their neighbours' counts and shares take in part of that weight.", "The d shell of Sc is wide enough to take in part of the neighbours' states, so its weight in the filled states and at the Fermi level can be too high.", "These states are calculated without spin–orbit coupling, which would split Ir 5d."], "values": {"filled_shells": {"Sc 3d": {"electrons_per_atom": 1.9, "centre_eV": -3.19, "lower_mark_eV": -6.2, "upper_mark_eV": -1.0}, "Rh 4d": {"electrons_per_atom": 8.4, "centre_eV": -3.07, "lower_mark_eV": -4.9, "upper_mark_eV": -1.7}, "Ir 5d": {"electrons_per_atom": 8.1, "centre_eV": -3.2, "lower_mark_eV": -5.0, "upper_mark_eV": -1.7}, "Ga 4s": {"electrons_per_atom": 1.2, "centre_eV": -7.68, "lower_mark_eV": -9.1, "upper_mark_eV": -2.2}, "Ga 4p": {"electrons_per_atom": 2.3, "centre_eV": -4.12, "lower_mark_eV": -6.0, "upper_mark_eV": -1.3}}, "states_at_the_fermi_level_per_eV_per_atom": 0.11, "mean_states_per_eV_per_atom_in_ranges_from_the_fermi_level": {"−1.5 to 0 eV": 0.31, "−0.3 to 0 eV": 0.073, "0 to 0.3 eV": 0.29, "0 to 1.5 eV": 0.51}, "shares_at_the_fermi_level_percent": {"Rh 4d": 31, "Ir 5d": 26, "Sc 3d": 21, "Ga 4p": 16, "Ga 4s": 1, "the rest": 7}, "states_at_the_fermi_level_per_eV_per_atom_of_its_element": {"Sc 3d": 0.092, "Rh 4d": 0.14, "Ir 5d": 0.11, "Ga 4s": 0.003, "Ga 4p": 0.071}}, "structure": {"cell": {"a": 6.201}, "sites": [["Sc", "4a", 0, 0, 0], ["Rh", "4c", 0.25, 0.25, 0.25], ["Ir", "4d", 0.75, 0.75, 0.75], ["Ga", "4b", 0.5, 0.5, 0.5]], "relaxed_in": "r²SCAN", "starting_structure": "a calculated one from the Open Quantum Materials Database"}, "ground_state": {"method": "r²SCAN", "program": "our DFT code", "energy_above_hull_meV_per_atom": 0, "magnetic_order": "none"}, "notes_on_the_results": {"notes": ["Within 1.5 eV of the Fermi level the density of states, per eV and atom and averaged over about 0.1 eV, is highest (0.87) at the lower end of that range. Within 1.5 eV of the Fermi level it is lowest (0.064) at −0.20 eV."]}, "run_times": {"this_property": ["Our DFT code, r²SCAN single point with density of states (4 atoms, 10×10×10 k-mesh, 18×18×18 k-mesh for the density of states): 22 s on 4 vCPUs (AMD EPYC)."]}}